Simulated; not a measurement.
{"series": "Loss of NHtBu from M(NHtBu)4 as a radical, in the gas", "what_changes": "the central atom, M", "about": "These values are gathered from the members' own records, and the series may have further members that aren't given here. A pair of members is compared in the methods that have both. The methods disagree on it if two put it in opposite orders, each by more than any stated margin, and it's otherwise too close to tell if one is within that margin. Signs are counted likewise. A percentage is null where the mean size is within the margin. Agreement between methods doesn't show that they're right.", "quantities": [{"quantity": "the reaction's enthalpy at 298 K, in kJ/mol", "methods_and_checks": [{"for": ["Ti(NHtBu)4", "Zr(NHtBu)4", "Hf(NHtBu)4", "V(NHtBu)4"], "about": "Single points, in Gaussian bases, on PBE0-D3(BJ) structures, with shared vibrational and spin–orbit terms. CCSD(T) is in a triple-zeta basis, with MP2's correction to quadruple zeta. A member may never have been made. The check that follows covers only the members that are marked as within it. On 30 measured transition metals' bond enthalpies (nearly all to F, Cl or methyl, and none of them to Zr or Hf), ωB97M-V is off by a mean of 18 kJ/mol (4.8%), and passes the marks that were set beforehand."}, {"for": ["Si(NHtBu)4", "Ge(NHtBu)4", "Sn(NHtBu)4"], "about": "Single points, in Gaussian bases, on PBE0-D3(BJ) structures, with shared vibrational and spin–orbit terms. CCSD(T) is in a triple-zeta basis, with MP2's correction to quadruple zeta. A member may never have been made. The check that follows covers only the members that are marked as within it. On 36 measured main-group bond enthalpies (nearly all to H, halogens or alkyls, and none of them to Ga or In), ωB97M-V is off by a mean of 10 kJ/mol (3.1%), and passes the marks that were set beforehand."}], "members": [{"member": "Ti(NHtBu)4", "ωB97M-V": 330.3, "PBE0-D3(BJ)": 326.7, "r²SCAN-D4": 331.4, "ωB97M(2)": 347.7}, {"member": "Zr(NHtBu)4", "ωB97M-V": 394.4, "PBE0-D3(BJ)": 373.9, "r²SCAN-D4": 360.1, "ωB97M(2)": 391.7}, {"member": "Hf(NHtBu)4", "ωB97M-V": 423.7, "PBE0-D3(BJ)": 400.4, "r²SCAN-D4": 387.3, "ωB97M(2)": 422.2}, {"member": "V(NHtBu)4", "ωB97M-V": 294.8, "PBE0-D3(BJ)": 294.5, "r²SCAN-D4": 310.2, "ωB97M(2)": 327.7}, {"member": "Si(NHtBu)4", "ωB97M-V": 441.8, "PBE0-D3(BJ)": 407.6, "r²SCAN-D4": 391.1, "ωB97M(2)": 435.7}, {"member": "Ge(NHtBu)4", "ωB97M-V": 321.0, "PBE0-D3(BJ)": 299.8, "r²SCAN-D4": 276.5, "ωB97M(2)": 324.8}, {"member": "Sn(NHtBu)4", "ωB97M-V": 278.9, "PBE0-D3(BJ)": 254.4, "r²SCAN-D4": 228.9, "ωB97M(2)": 280.9}], "agreement": {"margin": 4.0, "all methods": {"on_each_member's_sign": {"agree": 7, "disagree": 0}, "on_each_pair's_order": {"agree": 19, "disagree": 1, "too_close_to_tell": 1}}, "PBE0-D3(BJ) against ωB97M-V": {"on_each_member's_sign": {"agree": 7, "disagree": 0}, "on_each_pair's_order": {"agree": 21, "disagree": 0}, "mean_difference": -18.2, "mean_absolute_difference_as_percent_of_the_mean_size": 5.1, "mean_absolute_difference_in_changes_between_members_as_percent_of_their_mean_size": 17.8}, "r²SCAN-D4 against ωB97M-V": {"on_each_member's_sign": {"agree": 7, "disagree": 0}, "on_each_pair's_order": {"agree": 19, "disagree": 1, "too_close_to_tell": 1}, "mean_difference": -28.5, "mean_absolute_difference_as_percent_of_the_mean_size": 9.4, "mean_absolute_difference_in_changes_between_members_as_percent_of_their_mean_size": 37.9}, "ωB97M(2) against ωB97M-V": {"on_each_member's_sign": {"agree": 7, "disagree": 0}, "on_each_pair's_order": {"agree": 20, "disagree": 0, "too_close_to_tell": 1}, "mean_difference": 6.54, "mean_absolute_difference_as_percent_of_the_mean_size": 2.7, "mean_absolute_difference_in_changes_between_members_as_percent_of_their_mean_size": 19.8}}}, {"quantity": "the length of the bond that breaks, in Å", "methods_and_checks": ["Relaxed in PBE0-D3(BJ), in the DFT code. On 33 measured gas-phase bond lengths, PBE0-D3(BJ) is off by a mean of 0.009 Å (0.5%), and passes the marks that were set beforehand."], "members": [{"member": "Ti(NHtBu)4", "PBE0-D3(BJ)": 1.904}, {"member": "Zr(NHtBu)4", "PBE0-D3(BJ)": 2.057}, {"member": "Hf(NHtBu)4", "PBE0-D3(BJ)": 2.042}, {"member": "V(NHtBu)4", "PBE0-D3(BJ)": 1.858}, {"member": "Si(NHtBu)4", "PBE0-D3(BJ)": 1.717}, {"member": "Ge(NHtBu)4", "PBE0-D3(BJ)": 1.836}, {"member": "Sn(NHtBu)4", "PBE0-D3(BJ)": 2.032}]}]}